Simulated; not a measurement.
{"material": "ScGe on AlGaN₂(0001)", "family": "contacts to nitride semiconductors", "design": {"semiconductor": "AlGaN2", "face": "(0001)", "contact": "ScGe"}, "name": "ScGe on AlGaN₂(0001)", "semiconductor": "AlGaN2", "semiconductor_face": "(0001)", "contact": "ScGe", "contact_structure": "CrB type", "contact_space_group": "Cmcm", "spin": "none, so any magnetic order is left out", "terminating_element": null, "segregated_element": null, "method": "Periodic cells of alternating semiconductor and contact, each with two interfaces and its own orientation of the contact, which takes the strain. The learned potential PET-MAD chose each cell's endings and arrangement. Our DFT code then relaxed all but the semiconductor's middle in r²SCAN (PAW, 480 eV). A barrier joins r²SCAN's Fermi level to the bulk's HSE06 band edges through the electrostatic potential in that middle, with spin–orbit coupling in the valence edge. It is the named face's, and the interface energy is the mean of that face's and the opposite one's. The interface energy is against the bulk semiconductor and the strained contact, whose strain energy is the learned potential's, at the chemical potentials given, which are in the middle of any range that is left free, and against the pure element for any added atoms. That with no reservoir has each cell at the potentials that favour it least, of those that the two crystals allow with the difference between the two mixed elements held as given. A relaxation has settled once its forces are under 0.12 eV/Å and the next step promises under 0.03 eV, or once they are under 0.35 eV/Å and two steps have gained under 0.03 eV.", "check_against_measurements": {"summary": "This method failed its comparison with measurements on such contacts. Against published electron barriers of 13 contacts on GaN and AlN, it was 1.16 eV off (root mean square), though studies of n-type and p-type layers differ by more than that among themselves. Within one study, the difference between two contacts was 1.00 eV off, which is worse than the 0.42 eV of predicting none. AlGaN₂, BN, most compounds and interface energies are unchecked. That comparison came before the search was made to favour stoichiometric faces, and a rerun of most of its cases was still worse than predicting none. The calculated gaps of GaN and AlN are 3.15 and 5.61 eV, against a measured 3.43 (Liu et al., MRS Proceedings) and 6.02 (Physical Review B 82, 075208, 2010). So these values are this method's, and aren't known to be a real contact's.", "properties": {}}, "notes": ["across this face the ordered alloy is a stack of pure planes, and each face is tried with only three of its four endings, so which parent compound's layer the contact meets, and a surplus of up to a plane, needn't be a preference", "on this polar face the barrier is rough, as the potential's slope in the semiconductor's middle is followed in a straight line to the face", "every interface is clean and at 0 K; the search lets the outer 3 to 4 Å of each crystal mix, which for a reactive metal can take up most or all of the contact, as that may be only 11 Å thick", "the search is short and can miss the lowest arrangement, and the barriers have no image lowering or band bending", "the k-mesh is shifted to leave out the zone's centre, so states at a band's very edge aren't sampled; a negative barrier means that the Fermi level lies in the band, and its size is rough", "VASP supplied the band edges' small steps from the k-mesh to the true extrema, and the spin–orbit shift", "the two mixed elements' chemical potentials differ as the energies of formation of AlN and GaN do, or as nearly as the contact allows", "in choosing the cells, any more or less N than a stoichiometric face has was priced at whichever end of the semiconductor's range of chemical potentials favours it least", "AlGaN₂ is an ordered crystal, which stands for the alloy with equal parts", "the search could add or remove outer atoms, so the element that meets the contact needn't be the one that usually ends this face"], "caution": "Some of these results are doubtful; see the notes after them.", "electron_barrier_eV": 1.4, "hole_barrier_eV": 2.78, "hse06_band_gap_eV": 4.18, "interface_energy_J_per_m2": 0.74, "interface_energy_with_no_reservoir_J_per_m2": 1.55, "values_are": "means over the cells", "cells_without_a_result": 0, "barrier_standard_error_eV": 0.29, "barrier_standard_error_is": "from these cells' scatter", "chemical_potentials_against_the_elements_eV": {"Al": -2.6, "Ga": -0.65, "N": -0.65, "Sc": -0.91, "Ge": -0.91}, "cells": [{"contact_face": "(001)", "contact_strains_percent": [6.0, -0.1], "area_angstrom2": 42.8, "formula": "Al20Ga24Ge15N46Sc18", "electron_barrier_eV": 0.62, "hole_barrier_eV": 3.57, "interface_energy_J_per_m2": 0.74, "rough_electron_barrier_at_the_opposite_face_eV": 0.95, "k_mesh": [6, 4, 1], "largest_force_eV_per_angstrom": 0.057, "relaxation_settled": true, "thickest_mixed_layer_angstrom": 1.4, "contact_atoms": 33, "contact_atoms_over_3.6_angstrom_from_the_semiconductors": 18, "structure_from_the_learned_potential": {"lattice_angstrom": [[0.0, 5.448, 0.0], [-7.864, -2.724, 0.0], [3.726, 2.897, 38.713]], "species": ["Ge", "Sc", "Sc", "Ge", "N", "Sc", "Ge", "Sc", "Sc", "N", "N", "N", "N", "N", "Ga", "Ga", "Ga", "Ga", "Ga", "N", "N", "N", "N", "N", "Al", "Al", "Al", "Al", "Al", "N", "N", "N", "N", "N", "Ga", "Ga", "Ga", "Ga", "Ga", "N", "N", "N", "N", "N", "Al", "Al", "Al", "Al", "Al", "N", "N", "N", "N", "N", "Ga", "Ga", "Ga", "Ga", "Ga", "N", "N", "N", "N", "N", "Al", "Al", "Al", "Al", "Al", "N", "N", "N", "N", "N", "Ga", "Ga", "Ga", "Ga", "Ga", "Al", "Al", "N", "N", "N", "N", "N", "Al", "Al", "Al", "N", "Sc", "Ga", "N", "N", "Ga", "Ga", "N", "Ga", "N", "Ge", "Sc", "Sc", "Ge", "Ge", "Sc", "Ge", "Sc", "Ge", "Ge", "Sc", "Sc", "Ge", "Ge", "Sc", "Sc", "Ge", "Ge", "Sc", "Sc", "Ge", "Ge", "Sc", "Sc"], "cartesian_positions_angstrom": [[-0.505, 0.856, -14.499], [-3.745, 2.343, -14.392], [-7.167, 1.006, -14.318], [-4.448, -0.479, -14.225], [-5.701, 2.118, -13.362], [-2.135, -0.23, -12.636], [-1.524, 2.568, -12.583], [-6.54, -1.829, -12.314], [-4.84, 1.003, -11.883], [-3.155, 0.021, -10.649], [-7.859, -2.671, -10.657], [-6.24, -0.051, -10.638], [-1.564, 2.765, -10.521], [-4.787, 2.654, -10.529], [-1.542, 4.589, -9.865], [0.0, 1.842, -9.866], [-4.675, -0.991, -9.841], [-3.113, 1.842, -9.835], [-6.399, 1.798, -9.791], [-1.571, 4.554, -7.929], [-4.708, -0.917, -7.916], [-7.856, -0.904, -7.922], [-3.14, 1.817, -7.908], [-6.314, 1.803, -7.887], [-1.566, 2.732, -7.314], [-3.144, 0.001, -7.308], [-4.719, 2.716, -7.308], [-6.288, -0.014, -7.301], [-0.01, 0.01, -7.294], [-6.289, -0.004, -5.434], [-3.146, 0.0, -5.439], [-4.721, 2.722, -5.44], [-0.004, 0.004, -5.431], [-1.572, 2.729, -5.444], [-7.866, -0.904, -4.747], [-4.717, -0.91, -4.748], [-6.292, 1.815, -4.749], [-1.575, 4.541, -4.747], [-3.145, 1.817, -4.751], [-7.864, -0.908, -2.798], [-4.718, -0.908, -2.798], [-6.291, 1.816, -2.798], [-1.573, 4.54, -2.798], [-3.145, 1.816, -2.798], [-6.291, 0.0, -2.226], [-3.145, 0.0, -2.226], [-4.718, 2.724, -2.226], [0.0, 0.0, -2.226], [-1.573, 2.724, -2.226], [-6.291, 0.0, -0.334], [-3.145, 0.0, -0.334], [-4.718, 2.724, -0.334], [0.0, 0.0, -0.334], [-1.573, 2.724, -0.334], [-7.864, -0.908, 0.334], [-4.718, -0.908, 0.334], [-6.291, 1.816, 0.334], [-1.573, 4.54, 0.334], [-3.145, 1.816, 0.334], [-7.864, -0.908, 2.3], [-4.718, -0.908, 2.3], [-6.291, 1.816, 2.3], [-1.573, 4.54, 2.3], [-3.145, 1.816, 2.3], [-6.291, 0.0, 2.872], [-3.145, 0.0, 2.872], [-4.718, 2.724, 2.872], [0.0, 0.0, 2.872], [-1.573, 2.724, 2.872], [-6.28, -0.004, 4.761], [-3.165, 0.004, 4.774], [-4.705, 2.731, 4.775], [0.0, -0.001, 4.859], [-1.582, 2.718, 4.769], [-7.856, -0.853, 5.394], [-4.725, -0.911, 5.45], [-6.238, 1.79, 5.391], [-1.627, 4.521, 5.385], [-3.148, 1.811, 5.438], [-7.862, -2.732, 7.463], [-4.728, 2.739, 7.975], [-3.148, 1.822, 7.399], [-7.849, -0.896, 7.409], [-6.284, 1.79, 7.405], [-1.588, 4.523, 7.409], [-4.732, -0.898, 7.413], [-1.574, 2.7, 7.981], [-3.162, 0.01, 7.989], [-6.28, -0.005, 8.058], [-1.551, 2.627, 9.852], [-1.685, 4.435, 10.83], [-4.665, -0.91, 10.753], [-3.156, 0.043, 9.853], [-6.289, 0.008, 9.97], [-3.207, 1.837, 10.493], [-7.843, -0.814, 10.727], [-4.76, 2.758, 9.836], [-6.093, 1.766, 10.793], [-7.746, 2.758, 11.08], [-0.911, 2.691, 13.139], [-3.685, 3.911, 13.392], [0.304, 5.382, 13.212], [-4.806, 1.14, 13.033], [-1.493, 4.202, 15.069], [-2.607, 1.337, 15.019], [-5.482, 2.78, 15.055], [-6.546, -0.029, 15.062], [-0.791, 2.428, 16.924], [-4.715, 1.04, 16.915], [0.293, 5.282, 16.95], [-3.648, 3.892, 16.928], [-1.518, 4.127, 18.766], [-5.443, 2.769, 18.772], [-2.599, 1.287, 18.758], [-6.506, -0.067, 18.769], [-0.765, 2.377, 20.583], [-4.713, 1.079, 20.659], [0.308, 5.237, 20.612], [-3.673, 3.899, 20.622], [-1.503, 4.04, 22.355], [-5.483, 2.79, 22.546], [-2.514, 1.275, 22.469], [-6.552, -0.089, 22.465]]}, "structure_relaxed_in_r2scan": {"lattice_angstrom": [[0.0, 5.448, 0.0], [-7.864, -2.724, 0.0], [3.82, 2.777, 38.685]], "species": ["Ge", "Sc", "Sc", "Ge", "N", "Sc", "Ge", "Sc", "Sc", "N", "N", "N", "N", "N", "Ga", "Ga", "Ga", "Ga", "Ga", "N", "N", "N", "N", "N", "Al", "Al", "Al", "Al", "Al", "N", "N", "N", "N", "N", "Ga", "Ga", "Ga", "Ga", "Ga", "N", "N", "N", "N", "N", "Al", "Al", "Al", "Al", "Al", "N", "N", "N", "N", "N", "Ga", "Ga", "Ga", "Ga", "Ga", "N", "N", "N", "N", "N", "Al", "Al", "Al", "Al", "Al", "N", "N", "N", "N", "N", "Ga", "Ga", "Ga", "Ga", "Ga", "Al", "Al", "N", "N", "N", "N", "N", "Al", "Al", "Al", "N", "Sc", "Ga", "N", "N", "Ga", "Ga", "N", "Ga", "N", "Ge", "Sc", "Sc", "Ge", "Ge", "Sc", "Ge", "Sc", "Ge", "Ge", "Sc", "Sc", "Ge", "Ge", "Sc", "Sc", "Ge", "Ge", "Sc", "Sc", "Ge", "Ge", "Sc", "Sc"], "cartesian_positions_angstrom": [[-0.592, 0.829, -14.582], [-3.856, 2.387, -14.423], [-7.245, 1.098, -14.369], [-4.538, -0.457, -14.246], [-5.774, 2.139, -13.323], [-2.242, -0.229, -12.704], [-1.566, 2.572, -12.592], [-6.692, -1.767, -12.445], [-4.887, 1.043, -11.912], [-3.162, 0.022, -10.63], [-7.853, -2.666, -10.595], [-6.244, -0.035, -10.584], [-1.562, 2.756, -10.483], [-4.769, 2.644, -10.451], [-1.549, 4.589, -9.896], [0.006, 1.844, -9.863], [-4.683, -0.985, -9.868], [-3.111, 1.83, -9.838], [-6.393, 1.808, -9.79], [-1.571, 4.552, -7.915], [-4.705, -0.914, -7.895], [-7.853, -0.904, -7.887], [-3.134, 1.81, -7.876], [-6.312, 1.802, -7.853], [-1.564, 2.733, -7.326], [-3.14, -0.003, -7.318], [-4.716, 2.715, -7.328], [-6.282, -0.015, -7.309], [-0.012, 0.008, -7.306], [-6.285, -0.006, -5.416], [-3.143, -0.003, -5.422], [-4.717, 2.72, -5.427], [-0.002, 0.002, -5.415], [-1.569, 2.728, -5.427], [-7.863, -0.906, -4.759], [-4.714, -0.914, -4.76], [-6.289, 1.814, -4.763], [-1.572, 4.54, -4.757], [-3.142, 1.816, -4.766], [-7.864, -0.908, -2.798], [-4.718, -0.908, -2.798], [-6.291, 1.816, -2.798], [-1.573, 4.54, -2.798], [-3.145, 1.816, -2.798], [-6.291, 0.0, -2.226], [-3.145, 0.0, -2.226], [-4.718, 2.724, -2.226], [0.0, 0.0, -2.226], [-1.573, 2.724, -2.226], [-6.291, 0.0, -0.334], [-3.145, 0.0, -0.334], [-4.718, 2.724, -0.334], [0.0, 0.0, -0.334], [-1.573, 2.724, -0.334], [-7.864, -0.908, 0.334], [-4.718, -0.908, 0.334], [-6.291, 1.816, 0.334], [-1.573, 4.54, 0.334], [-3.145, 1.816, 0.334], [-7.864, -0.908, 2.3], [-4.718, -0.908, 2.3], [-6.291, 1.816, 2.3], [-1.573, 4.54, 2.3], [-3.145, 1.816, 2.3], [-6.291, 0.0, 2.872], [-3.145, 0.0, 2.872], [-4.718, 2.724, 2.872], [0.0, 0.0, 2.872], [-1.573, 2.724, 2.872], [-6.285, 0.005, 4.76], [-3.149, 0.006, 4.76], [-4.718, 2.736, 4.765], [0.001, 0.007, 4.787], [-1.567, 2.73, 4.765], [-7.852, -0.884, 5.422], [-4.717, -0.896, 5.452], [-6.273, 1.81, 5.42], [-1.592, 4.543, 5.419], [-3.146, 1.823, 5.431], [-7.86, -2.721, 7.735], [-4.714, 2.753, 7.972], [-3.145, 1.843, 7.362], [-7.842, -0.904, 7.408], [-6.298, 1.812, 7.402], [-1.573, 4.552, 7.405], [-4.718, -0.877, 7.394], [-1.576, 2.714, 7.987], [-3.157, 0.049, 8.015], [-6.27, 0.005, 8.071], [-1.536, 2.662, 9.818], [-1.737, 4.432, 10.835], [-4.649, -0.911, 10.714], [-3.153, 0.113, 9.854], [-6.28, 0.011, 9.953], [-3.192, 1.9, 10.629], [-7.851, -0.782, 10.738], [-4.745, 2.767, 9.801], [-6.083, 1.781, 10.759], [-7.766, 2.748, 10.907], [-0.934, 2.595, 13.059], [-3.744, 3.859, 13.334], [0.268, 5.318, 13.114], [-4.928, 1.063, 12.979], [-1.528, 4.166, 14.95], [-2.627, 1.271, 14.912], [-5.536, 2.73, 14.978], [-6.585, -0.09, 15.004], [-0.811, 2.345, 16.841], [-4.711, 0.94, 16.831], [0.251, 5.207, 16.867], [-3.661, 3.814, 16.824], [-1.54, 4.051, 18.685], [-5.455, 2.679, 18.678], [-2.621, 1.218, 18.657], [-6.528, -0.139, 18.671], [-0.769, 2.286, 20.496], [-4.754, 1.01, 20.566], [0.3, 5.146, 20.548], [-3.691, 3.816, 20.564], [-1.519, 3.98, 22.281], [-5.492, 2.702, 22.485], [-2.525, 1.225, 22.358], [-6.58, -0.192, 22.404]]}}, {"contact_face": "(111)", "contact_strains_percent": [4.2, 0.0], "area_angstrom2": 60.0, "formula": "Al28Ga34Ge15N65Sc20", "electron_barrier_eV": 1.79, "hole_barrier_eV": 2.39, "interface_energy_J_per_m2": 0.68, "rough_electron_barrier_at_the_opposite_face_eV": 1.22, "k_mesh": [6, 2, 1], "largest_force_eV_per_angstrom": 0.15, "relaxation_settled": true, "thickest_mixed_layer_angstrom": 1.7, "contact_atoms": 35, "contact_atoms_over_3.6_angstrom_from_the_semiconductors": 17, "structure_from_the_learned_potential": {"lattice_angstrom": [[0.0, 5.448, 0.0], [-11.009, -2.724, 0.0], [0.048, -2.514, 35.268]], "species": ["Sc", "Sc", "Ge", "Ge", "N", "Sc", "Ge", "Sc", "Sc", "Sc", "N", "N", "N", "N", "N", "N", "N", "Ga", "Ga", "Ga", "Ga", "Ga", "Ga", "Ga", "N", "N", "N", "N", "N", "N", "N", "Al", "Al", "Al", "Al", "Al", "Al", "Al", "N", "N", "N", "N", "N", "N", "N", "Ga", "Ga", "Ga", "Ga", "Ga", "Ga", "Ga", "N", "N", "N", "N", "N", "N", "N", "Al", "Al", "Al", "Al", "Al", "Al", "Al", "N", "N", "N", "N", "N", "N", "N", "Ga", "Ga", "Ga", "Ga", "Ga", "Ga", "Ga", "N", "N", "N", "N", "N", "N", "N", "Al", "Al", "Al", "Al", "Al", "Al", "Al", "N", "N", "N", "N", "N", "N", "N", "Ga", "Ga", "Ga", "Ga", "Ga", "Ga", "Ga", "Al", "N", "N", "N", "N", "N", "N", "N", "Al", "Al", "Al", "Al", "Al", "Al", "N", "Ga", "N", "N", "Ga", "N", "N", "N", "Ga", "Ga", "Ga", "Ga", "N", "Sc", "Sc", "N", "Sc", "Sc", "Ge", "Ge", "Ge", "Sc", "Ge", "Sc", "Sc", "Sc", "Ge", "Ge", "Ge", "Ge", "Sc", "Sc", "Sc", "Sc", "Ge", "Ge", "Ge", "Ge", "Sc", "Sc"], "cartesian_positions_angstrom": [[-9.094, -1.767, -14.617], [-3.631, 2.736, -14.639], [-0.967, 1.527, -14.565], [-6.589, 2.353, -14.317], [-4.511, 4.223, -13.382], [-2.907, -0.132, -12.706], [-10.853, -2.743, -12.568], [-8.051, 1.102, -12.137], [-0.249, 2.725, -12.211], [-5.912, 3.665, -12.024], [-7.821, 2.633, -10.644], [-9.473, 0.042, -10.691], [-6.385, -0.056, -10.714], [-3.142, 0.028, -10.585], [-1.507, 2.742, -10.547], [-4.767, 2.765, -10.516], [-10.987, -2.693, -10.457], [-7.935, -0.981, -9.913], [-3.139, 1.867, -9.954], [-6.254, 1.733, -9.832], [-1.584, 4.565, -9.855], [-9.447, 1.821, -9.805], [-4.673, -0.85, -9.813], [-10.991, -0.917, -9.722], [-7.878, -0.928, -7.963], [-3.139, 1.831, -7.96], [-6.294, 1.79, -7.913], [-1.575, 4.552, -7.908], [-9.43, 1.806, -7.889], [-4.725, -0.889, -7.904], [-10.996, -0.904, -7.839], [-4.707, 2.719, -7.334], [-6.304, -0.015, -7.308], [-7.856, 2.715, -7.31], [-3.142, 0.03, -7.318], [-1.594, 2.738, -7.306], [-0.006, 5.435, -7.28], [-9.419, -0.006, -7.28], [-9.428, -0.001, -5.422], [-6.299, -0.005, -5.441], [-7.861, 2.726, -5.442], [-3.148, 0.008, -5.443], [-4.72, 2.725, -5.455], [0.0, -0.004, -5.42], [-1.579, 2.727, -5.435], [-11.013, -0.905, -4.747], [-7.861, -0.912, -4.739], [-9.432, 1.818, -4.742], [-4.718, -0.909, -4.756], [-6.287, 1.815, -4.754], [-1.58, 4.542, -4.746], [-3.15, 1.82, -4.748], [-11.009, -0.908, -2.798], [-7.864, -0.908, -2.798], [-9.436, 1.816, -2.798], [-4.718, -0.908, -2.798], [-6.291, 1.816, -2.798], [-1.573, 4.54, -2.798], [-3.145, 1.816, -2.798], [-9.436, 0.0, -2.226], [-6.291, 0.0, -2.226], [-7.864, 2.724, -2.226], [-3.145, 0.0, -2.226], [-4.718, 2.724, -2.226], [0.0, 0.0, -2.226], [-1.573, 2.724, -2.226], [-9.436, 0.0, -0.334], [-6.291, 0.0, -0.334], [-7.864, 2.724, -0.334], [-3.145, 0.0, -0.334], [-4.718, 2.724, -0.334], [0.0, 0.0, -0.334], [-1.573, 2.724, -0.334], [-11.009, -0.908, 0.334], [-7.864, -0.908, 0.334], [-9.436, 1.816, 0.334], [-4.718, -0.908, 0.334], [-6.291, 1.816, 0.334], [-1.573, 4.54, 0.334], [-3.145, 1.816, 0.334], [-11.009, -0.908, 2.3], [-7.864, -0.908, 2.3], [-9.436, 1.816, 2.3], [-4.718, -0.908, 2.3], [-6.291, 1.816, 2.3], [-1.573, 4.54, 2.3], [-3.145, 1.816, 2.3], [-9.436, 0.0, 2.872], [-6.291, 0.0, 2.872], [-7.864, 2.724, 2.872], [-3.145, 0.0, 2.872], [-4.718, 2.724, 2.872], [0.0, 0.0, 2.872], [-1.573, 2.724, 2.872], [-9.436, -0.004, 4.769], [-6.288, -0.005, 4.77], [-7.86, 2.726, 4.76], [-3.144, 0.001, 4.78], [-4.711, 2.725, 4.786], [-0.014, 0.0, 4.777], [-1.579, 2.73, 4.782], [-11.013, -0.902, 5.414], [-7.86, -0.911, 5.416], [-9.434, 1.822, 5.39], [-4.714, -0.902, 5.431], [-6.294, 1.812, 5.408], [-1.582, 4.541, 5.442], [-3.141, 1.809, 5.438], [-6.296, 0.002, 7.946], [-6.3, 1.805, 7.375], [-9.43, 1.832, 7.342], [-0.0, 1.829, 7.393], [-3.134, 1.797, 7.443], [-1.583, 4.538, 7.454], [-4.711, -0.902, 7.424], [-7.863, -0.912, 7.395], [-4.736, 2.714, 7.915], [-3.157, -0.01, 8.03], [-9.432, 0.037, 7.9], [-10.982, 2.729, 7.915], [-1.565, 2.715, 7.971], [-7.865, 2.711, 7.941], [-4.754, 2.685, 9.782], [-4.853, -1.015, 10.618], [-9.432, 0.093, 9.785], [-10.954, 2.749, 9.796], [-7.939, -0.905, 10.404], [-7.864, 2.709, 9.853], [-1.547, 2.724, 9.95], [-3.159, -0.012, 10.054], [-1.457, 4.585, 10.474], [-10.904, -0.914, 10.442], [-3.203, 1.894, 10.518], [-6.288, 1.811, 10.61], [-6.333, -0.003, 9.874], [-9.432, 1.884, 10.902], [-3.17, -0.156, 12.571], [-1.167, 4.689, 12.464], [-6.54, -1.504, 12.964], [-1.203, 2.71, 12.891], [-4.053, 2.637, 12.913], [-9.428, -1.11, 12.725], [-8.498, 2.552, 14.525], [-0.428, -0.022, 14.448], [-3.02, 1.145, 14.847], [-5.85, 1.376, 14.891], [-3.796, 3.954, 15.45], [-9.235, -0.037, 15.318], [-1.069, 2.923, 15.544], [-6.645, -1.189, 15.637], [-0.111, 1.227, 17.207], [-5.695, 2.538, 17.448], [-8.539, 2.802, 17.483], [-3.016, 1.504, 17.508], [-0.848, 4.138, 17.951], [-6.453, -0.052, 18.165], [-9.294, 0.204, 18.09], [-3.784, 4.385, 18.126], [-8.348, -1.736, 20.25], [-2.679, 2.858, 19.814], [-5.51, 2.721, 20.294], [-0.208, 1.54, 20.008]]}, "structure_relaxed_in_r2scan": {"lattice_angstrom": [[0.0, 5.448, 0.0], [-11.009, -2.724, 0.0], [0.018, -2.504, 35.373]], "species": ["Sc", "Sc", "Ge", "Ge", "N", "Sc", "Ge", "Sc", "Sc", "Sc", "N", "N", "N", "N", "N", "N", "N", "Ga", "Ga", "Ga", "Ga", "Ga", "Ga", "Ga", "N", "N", "N", "N", "N", "N", "N", "Al", "Al", "Al", "Al", "Al", "Al", "Al", "N", "N", "N", "N", "N", "N", "N", "Ga", "Ga", "Ga", "Ga", "Ga", "Ga", "Ga", "N", "N", "N", "N", "N", "N", "N", "Al", "Al", "Al", "Al", "Al", "Al", "Al", "N", "N", "N", "N", "N", "N", "N", "Ga", "Ga", "Ga", "Ga", "Ga", "Ga", "Ga", "N", "N", "N", "N", "N", "N", "N", "Al", "Al", "Al", "Al", "Al", "Al", "Al", "N", "N", "N", "N", "N", "N", "N", "Ga", "Ga", "Ga", "Ga", "Ga", "Ga", "Ga", "Al", "N", "N", "N", "N", "N", "N", "N", "Al", "Al", "Al", "Al", "Al", "Al", "N", "Ga", "N", "N", "Ga", "N", "N", "N", "Ga", "Ga", "Ga", "Ga", "N", "Sc", "Sc", "N", "Sc", "Sc", "Ge", "Ge", "Ge", "Sc", "Ge", "Sc", "Sc", "Sc", "Ge", "Ge", "Ge", "Ge", "Sc", "Sc", "Sc", "Sc", "Ge", "Ge", "Ge", "Ge", "Sc", "Sc"], "cartesian_positions_angstrom": [[-9.087, -1.768, -14.718], [-3.649, 2.697, -14.686], [-0.91, 1.46, -14.609], [-6.562, 2.324, -14.354], [-4.492, 4.172, -13.379], [-2.865, -0.234, -12.712], [-10.888, -2.827, -12.861], [-8.265, 1.258, -12.288], [-0.231, 2.643, -12.195], [-5.92, 3.669, -12.038], [-7.813, 2.643, -10.655], [-9.469, 0.059, -10.675], [-6.34, -0.086, -10.646], [-3.139, 0.015, -10.574], [-1.512, 2.752, -10.524], [-4.76, 2.753, -10.512], [-10.982, -2.666, -10.258], [-7.934, -0.96, -9.95], [-3.132, 1.856, -9.973], [-6.265, 1.714, -9.875], [-1.563, 4.577, -9.847], [-9.444, 1.835, -9.802], [-4.672, -0.867, -9.816], [-10.993, -0.896, -9.689], [-7.888, -0.927, -7.951], [-3.137, 1.831, -7.94], [-6.294, 1.785, -7.915], [-1.602, 4.545, -7.864], [-9.401, 1.801, -7.858], [-4.72, -0.899, -7.886], [-10.997, -0.876, -7.79], [-4.712, 2.71, -7.353], [-6.308, -0.02, -7.333], [-7.846, 2.718, -7.32], [-3.146, 0.03, -7.318], [-1.594, 2.743, -7.297], [-0.005, 5.434, -7.329], [-9.416, 0.003, -7.273], [-9.422, -0.002, -5.395], [-6.297, -0.005, -5.438], [-7.854, 2.728, -5.428], [-3.153, 0.008, -5.422], [-4.722, 2.723, -5.448], [0.004, -0.005, -5.428], [-1.584, 2.725, -5.406], [-11.012, -0.911, -4.761], [-7.856, -0.913, -4.747], [-9.432, 1.821, -4.757], [-4.72, -0.911, -4.768], [-6.286, 1.812, -4.765], [-1.576, 4.546, -4.76], [-3.154, 1.82, -4.755], [-11.009, -0.908, -2.798], [-7.864, -0.908, -2.798], [-9.436, 1.816, -2.798], [-4.718, -0.908, -2.798], [-6.291, 1.816, -2.798], [-1.573, 4.54, -2.798], [-3.145, 1.816, -2.798], [-9.436, 0.0, -2.226], [-6.291, 0.0, -2.226], [-7.864, 2.724, -2.226], [-3.145, 0.0, -2.226], [-4.718, 2.724, -2.226], [0.0, 0.0, -2.226], [-1.573, 2.724, -2.226], [-9.436, 0.0, -0.334], [-6.291, 0.0, -0.334], [-7.864, 2.724, -0.334], [-3.145, 0.0, -0.334], [-4.718, 2.724, -0.334], [0.0, 0.0, -0.334], [-1.573, 2.724, -0.334], [-11.009, -0.908, 0.334], [-7.864, -0.908, 0.334], [-9.436, 1.816, 0.334], [-4.718, -0.908, 0.334], [-6.291, 1.816, 0.334], [-1.573, 4.54, 0.334], [-3.145, 1.816, 0.334], [-11.009, -0.908, 2.3], [-7.864, -0.908, 2.3], [-9.436, 1.816, 2.3], [-4.718, -0.908, 2.3], [-6.291, 1.816, 2.3], [-1.573, 4.54, 2.3], [-3.145, 1.816, 2.3], [-9.436, 0.0, 2.872], [-6.291, 0.0, 2.872], [-7.864, 2.724, 2.872], [-3.145, 0.0, 2.872], [-4.718, 2.724, 2.872], [0.0, 0.0, 2.872], [-1.573, 2.724, 2.872], [-9.441, -0.005, 4.75], [-6.28, -0.003, 4.754], [-7.861, 2.727, 4.747], [-3.144, 0.002, 4.773], [-4.703, 2.729, 4.774], [-0.021, 0.002, 4.765], [-1.582, 2.73, 4.775], [-11.015, -0.902, 5.426], [-7.859, -0.903, 5.409], [-9.441, 1.819, 5.389], [-4.712, -0.901, 5.451], [-6.287, 1.815, 5.407], [-1.586, 4.539, 5.464], [-3.141, 1.806, 5.461], [-6.31, 0.02, 7.965], [-6.296, 1.816, 7.343], [-9.44, 1.827, 7.314], [0.0, 1.826, 7.383], [-3.136, 1.795, 7.444], [-1.585, 4.534, 7.455], [-4.714, -0.895, 7.423], [-7.864, -0.896, 7.35], [-4.743, 2.716, 7.948], [-3.158, -0.012, 8.078], [-9.425, 0.033, 7.922], [-10.978, 2.729, 7.941], [-1.562, 2.707, 8.008], [-7.87, 2.725, 7.904], [-4.757, 2.696, 9.796], [-4.916, -0.998, 10.631], [-9.415, 0.07, 9.785], [-10.939, 2.743, 9.806], [-7.912, -0.932, 10.464], [-7.89, 2.729, 9.745], [-1.544, 2.707, 9.959], [-3.143, -0.025, 10.083], [-1.416, 4.565, 10.511], [-10.872, -0.923, 10.502], [-3.219, 1.895, 10.556], [-6.34, 1.863, 10.693], [-6.348, 0.048, 9.854], [-9.343, 1.872, 10.839], [-3.17, -0.26, 12.56], [-1.176, 4.646, 12.494], [-6.5, -1.697, 13.001], [-1.172, 2.639, 12.913], [-3.997, 2.526, 13.044], [-9.378, -1.084, 12.807], [-8.397, 2.414, 14.529], [-0.372, -0.114, 14.421], [-2.969, 1.04, 14.854], [-5.776, 1.287, 15.002], [-3.708, 3.848, 15.512], [-9.19, -0.135, 15.391], [-1.008, 2.851, 15.568], [-6.581, -1.284, 15.676], [-0.104, 1.122, 17.225], [-5.652, 2.48, 17.518], [-8.503, 2.736, 17.492], [-2.992, 1.423, 17.547], [-0.837, 4.044, 17.99], [-6.419, -0.123, 18.225], [-9.254, 0.144, 18.143], [-3.768, 4.298, 18.212], [-8.341, -1.717, 20.231], [-2.687, 2.755, 19.888], [-5.527, 2.662, 20.374], [-0.195, 1.473, 20.01]]}}, {"contact_face": "(111)", "contact_strains_percent": [4.2, 0.0], "area_angstrom2": 60.0, "formula": "Al28Ga32Ge15N64Sc20", "electron_barrier_eV": 1.34, "hole_barrier_eV": 2.85, "interface_energy_J_per_m2": 0.69, "rough_electron_barrier_at_the_opposite_face_eV": 1.09, "k_mesh": [6, 2, 1], "largest_force_eV_per_angstrom": 0.266, "relaxation_settled": true, "thickest_mixed_layer_angstrom": 1.9, "contact_atoms": 35, "contact_atoms_over_3.6_angstrom_from_the_semiconductors": 22, "structure_from_the_learned_potential": {"lattice_angstrom": [[0.0, 5.448, 0.0], [-11.009, -2.724, 0.0], [2.672, -0.652, 35.409]], "species": ["Sc", "Sc", "Ge", "Ge", "Ge", "Sc", "Sc", "Sc", "N", "N", "N", "N", "N", "N", "N", "Sc", "Ga", "Ga", "Ga", "Ga", "Ga", "Ga", "N", "N", "N", "N", "N", "N", "N", "Al", "Al", "Al", "Al", "Al", "Al", "Al", "N", "N", "N", "N", "N", "N", "N", "Ga", "Ga", "Ga", "Ga", "Ga", "Ga", "Ga", "N", "N", "N", "N", "N", "N", "N", "Al", "Al", "Al", "Al", "Al", "Al", "Al", "N", "N", "N", "N", "N", "N", "N", "Ga", "Ga", "Ga", "Ga", "Ga", "Ga", "Ga", "N", "N", "N", "N", "N", "N", "N", "Al", "Al", "Al", "Al", "Al", "Al", "Al", "N", "N", "N", "N", "N", "N", "N", "Ga", "Ga", "Ga", "Ga", "Ga", "Ga", "Ga", "Al", "Al", "N", "N", "N", "N", "N", "N", "Al", "N", "Al", "Al", "Al", "Al", "N", "Ga", "N", "Ga", "N", "Ga", "N", "N", "Ga", "N", "Ga", "Sc", "Sc", "N", "Sc", "N", "Sc", "Ge", "Ge", "Sc", "Ge", "Ge", "Sc", "Sc", "Sc", "Ge", "Ge", "Ge", "Ge", "Sc", "Sc", "Sc", "Sc", "Ge", "Ge", "Ge", "Ge", "Sc", "Sc"], "cartesian_positions_angstrom": [[-1.95, 4.736, -14.932], [-7.392, 0.78, -14.622], [-4.494, 0.447, -14.603], [-10.251, 1.845, -14.366], [-6.845, 3.334, -13.462], [-9.085, -1.956, -12.087], [-4.853, -0.776, -12.037], [-10.981, 0.892, -11.91], [-9.443, -0.089, -10.729], [-1.392, 2.77, -10.693], [-4.859, 2.958, -10.688], [-10.926, 2.618, -10.668], [-3.257, -0.125, -10.645], [-6.196, 0.045, -10.534], [-7.97, 2.765, -10.498], [-3.191, 1.872, -10.136], [-6.307, 1.894, -10.016], [-1.659, 4.553, -9.914], [-7.764, -0.843, -9.864], [-11.008, -1.024, -9.863], [-9.391, 1.731, -9.769], [-4.733, -0.882, -9.58], [-6.288, 1.836, -7.962], [-1.577, 4.545, -7.96], [-3.153, 1.824, -7.95], [-11.002, -0.942, -7.941], [-7.861, -0.888, -7.921], [-9.439, 1.778, -7.878], [-4.719, -0.895, -7.734], [-1.594, 2.716, -7.352], [-7.84, 2.729, -7.335], [-4.716, 2.692, -7.29], [-0.01, 5.423, -7.314], [-3.12, 0.041, -7.287], [-6.314, 0.05, -7.283], [-9.439, -0.032, -7.295], [-9.444, -0.009, -5.43], [-6.306, 0.014, -5.415], [-7.866, 2.728, -5.452], [-3.13, 0.006, -5.417], [-4.721, 2.715, -5.415], [-0.002, -0.004, -5.444], [-1.568, 2.727, -5.463], [-11.018, -0.911, -4.755], [-7.867, -0.911, -4.748], [-9.434, 1.815, -4.759], [-4.718, -0.904, -4.761], [-6.296, 1.825, -4.743], [-1.569, 4.533, -4.75], [-3.139, 1.823, -4.751], [-11.009, -0.908, -2.798], [-7.864, -0.908, -2.798], [-9.436, 1.816, -2.798], [-4.718, -0.908, -2.798], [-6.291, 1.816, -2.798], [-1.573, 4.54, -2.798], [-3.145, 1.816, -2.798], [-9.436, 0.0, -2.226], [-6.291, 0.0, -2.226], [-7.864, 2.724, -2.226], [-3.145, 0.0, -2.226], [-4.718, 2.724, -2.226], [0.0, 0.0, -2.226], [-1.573, 2.724, -2.226], [-9.436, 0.0, -0.334], [-6.291, 0.0, -0.334], [-7.864, 2.724, -0.334], [-3.145, 0.0, -0.334], [-4.718, 2.724, -0.334], [0.0, 0.0, -0.334], [-1.573, 2.724, -0.334], [-11.009, -0.908, 0.334], [-7.864, -0.908, 0.334], [-9.436, 1.816, 0.334], [-4.718, -0.908, 0.334], [-6.291, 1.816, 0.334], [-1.573, 4.54, 0.334], [-3.145, 1.816, 0.334], [-11.009, -0.908, 2.3], [-7.864, -0.908, 2.3], [-9.436, 1.816, 2.3], [-4.718, -0.908, 2.3], [-6.291, 1.816, 2.3], [-1.573, 4.54, 2.3], [-3.145, 1.816, 2.3], [-9.436, 0.0, 2.872], [-6.291, 0.0, 2.872], [-7.864, 2.724, 2.872], [-3.145, 0.0, 2.872], [-4.718, 2.724, 2.872], [0.0, 0.0, 2.872], [-1.573, 2.724, 2.872], [-9.471, 0.013, 4.789], [-6.307, -0.013, 4.938], [-7.907, 2.716, 4.75], [-3.109, 0.001, 4.778], [-4.702, 2.717, 4.776], [0.012, 0.009, 4.788], [-1.554, 2.732, 4.768], [-11.025, -0.916, 5.47], [-7.981, -0.961, 5.4], [-9.458, 1.812, 5.477], [-4.643, -0.922, 5.333], [-6.325, 1.903, 5.35], [-1.526, 4.529, 5.433], [-3.095, 1.82, 5.393], [-6.337, 0.003, 7.258], [-1.555, 2.745, 8.03], [-4.717, -0.89, 7.464], [-1.536, 4.531, 7.406], [-7.886, -0.952, 7.43], [-9.42, 1.826, 7.46], [-3.098, 1.833, 7.342], [-6.333, 1.833, 7.328], [-4.718, 2.632, 7.81], [0.001, 1.813, 7.462], [-3.048, 0.05, 7.903], [-9.434, 0.01, 8.021], [-7.859, 2.693, 8.105], [0.005, 5.442, 8.054], [-4.759, 2.694, 9.636], [-3.25, 1.898, 10.533], [-9.422, 0.032, 9.875], [-6.124, 1.955, 10.789], [-3.186, 0.059, 9.78], [0.026, 1.845, 10.567], [-0.101, 0.002, 9.964], [-7.802, 2.651, 10.048], [-4.83, -0.88, 9.691], [-1.6, 2.781, 9.986], [-1.729, 4.61, 10.703], [-7.868, -0.898, 10.868], [-9.529, 1.81, 10.916], [-6.043, 0.021, 10.791], [-4.471, -0.136, 12.374], [-2.282, -0.462, 12.562], [-1.697, 1.441, 12.963], [-4.481, 2.526, 12.793], [-9.804, -1.168, 12.862], [-2.432, 4.164, 14.551], [-10.801, 0.37, 14.585], [-5.385, -1.038, 14.768], [-7.979, 0.065, 14.801], [-4.619, 1.508, 15.438], [-10.085, -2.5, 15.334], [-7.234, 2.711, 15.5], [-1.731, 1.26, 15.594], [-8.132, -1.116, 17.327], [-2.639, 2.986, 17.218], [-10.768, -0.028, 17.416], [-5.277, -1.344, 17.46], [-7.385, 1.456, 18.142], [-1.891, 0.063, 18.048], [-10.014, -2.859, 18.064], [-4.528, 1.226, 18.2], [-10.95, -1.337, 20.034], [-5.538, 2.992, 19.939], [-2.46, 2.646, 19.937], [-8.12, -1.392, 20.086]]}, "structure_relaxed_in_r2scan": {"lattice_angstrom": [[0.0, 5.448, 0.0], [-11.009, -2.724, 0.0], [2.845, -0.431, 35.382]], "species": ["Sc", "Sc", "Ge", "Ge", "Ge", "Sc", "Sc", "Sc", "N", "N", "N", "N", "N", "N", "N", "Sc", "Ga", "Ga", "Ga", "Ga", "Ga", "Ga", "N", "N", "N", "N", "N", "N", "N", "Al", "Al", "Al", "Al", "Al", "Al", "Al", "N", "N", "N", "N", "N", "N", "N", "Ga", "Ga", "Ga", "Ga", "Ga", "Ga", "Ga", "N", "N", "N", "N", "N", "N", "N", "Al", "Al", "Al", "Al", "Al", "Al", "Al", "N", "N", "N", "N", "N", "N", "N", "Ga", "Ga", "Ga", "Ga", "Ga", "Ga", "Ga", "N", "N", "N", "N", "N", "N", "N", "Al", "Al", "Al", "Al", "Al", "Al", "Al", "N", "N", "N", "N", "N", "N", "N", "Ga", "Ga", "Ga", "Ga", "Ga", "Ga", "Ga", "Al", "Al", "N", "N", "N", "N", "N", "N", "Al", "N", "Al", "Al", "Al", "Al", "N", "Ga", "N", "Ga", "N", "Ga", "N", "N", "Ga", "N", "Ga", "Sc", "Sc", "N", "Sc", "N", "Sc", "Ge", "Ge", "Sc", "Ge", "Ge", "Sc", "Sc", "Sc", "Ge", "Ge", "Ge", "Ge", "Sc", "Sc", "Sc", "Sc", "Ge", "Ge", "Ge", "Ge", "Sc", "Sc"], "cartesian_positions_angstrom": [[-1.923, 4.822, -14.886], [-7.36, 0.856, -14.601], [-4.479, 0.536, -14.523], [-10.199, 1.902, -14.321], [-6.822, 3.354, -13.401], [-9.085, -1.925, -12.117], [-4.898, -0.781, -12.065], [-10.983, 0.889, -11.933], [-9.445, -0.079, -10.68], [-1.381, 2.77, -10.654], [-4.846, 2.949, -10.642], [-10.932, 2.624, -10.64], [-3.249, -0.133, -10.615], [-6.195, 0.037, -10.489], [-7.969, 2.767, -10.475], [-3.179, 1.865, -10.17], [-6.308, 1.893, -10.035], [-1.643, 4.558, -9.912], [-7.77, -0.849, -9.868], [-10.994, -1.02, -9.857], [-9.394, 1.734, -9.778], [-4.718, -0.882, -9.582], [-6.29, 1.838, -7.938], [-1.574, 4.546, -7.935], [-3.149, 1.825, -7.947], [-11.002, -0.94, -7.916], [-7.863, -0.886, -7.902], [-9.442, 1.781, -7.864], [-4.716, -0.896, -7.726], [-1.593, 2.717, -7.36], [-7.842, 2.73, -7.343], [-4.715, 2.693, -7.305], [-0.007, 5.424, -7.314], [-3.121, 0.042, -7.299], [-6.311, 0.049, -7.294], [-9.438, -0.028, -7.297], [-9.442, -0.008, -5.416], [-6.303, 0.012, -5.406], [-7.866, 2.728, -5.439], [-3.128, 0.007, -5.41], [-4.717, 2.714, -5.41], [-0.0, -0.004, -5.428], [-1.568, 2.726, -5.452], [-11.018, -0.911, -4.76], [-7.865, -0.911, -4.754], [-9.432, 1.815, -4.763], [-4.716, -0.905, -4.77], [-6.295, 1.824, -4.751], [-1.569, 4.533, -4.757], [-3.138, 1.822, -4.756], [-11.009, -0.908, -2.798], [-7.864, -0.908, -2.798], [-9.436, 1.816, -2.798], [-4.718, -0.908, -2.798], [-6.291, 1.816, -2.798], [-1.573, 4.54, -2.798], [-3.145, 1.816, -2.798], [-9.436, 0.0, -2.226], [-6.291, 0.0, -2.226], [-7.864, 2.724, -2.226], [-3.145, 0.0, -2.226], [-4.718, 2.724, -2.226], [0.0, 0.0, -2.226], [-1.573, 2.724, -2.226], [-9.436, 0.0, -0.334], [-6.291, 0.0, -0.334], [-7.864, 2.724, -0.334], [-3.145, 0.0, -0.334], [-4.718, 2.724, -0.334], [0.0, 0.0, -0.334], [-1.573, 2.724, -0.334], [-11.009, -0.908, 0.334], [-7.864, -0.908, 0.334], [-9.436, 1.816, 0.334], [-4.718, -0.908, 0.334], [-6.291, 1.816, 0.334], [-1.573, 4.54, 0.334], [-3.145, 1.816, 0.334], [-11.009, -0.908, 2.3], [-7.864, -0.908, 2.3], [-9.436, 1.816, 2.3], [-4.718, -0.908, 2.3], [-6.291, 1.816, 2.3], [-1.573, 4.54, 2.3], [-3.145, 1.816, 2.3], [-9.436, 0.0, 2.872], [-6.291, 0.0, 2.872], [-7.864, 2.724, 2.872], [-3.145, 0.0, 2.872], [-4.718, 2.724, 2.872], [0.0, 0.0, 2.872], [-1.573, 2.724, 2.872], [-9.442, 0.001, 4.782], [-6.303, -0.01, 4.752], [-7.881, 2.724, 4.754], [-3.13, -0.006, 4.758], [-4.715, 2.715, 4.769], [-0.005, 0.004, 4.776], [-1.557, 2.729, 4.764], [-11.013, -0.912, 5.464], [-7.87, -0.92, 5.436], [-9.445, 1.822, 5.45], [-4.716, -0.896, 5.392], [-6.317, 1.809, 5.395], [-1.565, 4.534, 5.453], [-3.118, 1.81, 5.41], [-6.293, 0.003, 7.924], [-1.574, 2.73, 8.041], [-4.722, -0.899, 7.341], [-1.576, 4.528, 7.429], [-7.859, -0.93, 7.403], [-9.449, 1.826, 7.415], [-3.108, 1.805, 7.363], [-6.33, 1.805, 7.338], [-4.725, 2.699, 7.794], [-0.011, 1.808, 7.447], [-3.154, -0.001, 7.957], [-9.427, 0.004, 7.967], [-7.87, 2.702, 8.029], [-0.014, 5.434, 8.044], [-4.722, 2.651, 9.606], [-3.242, 1.856, 10.529], [-9.406, 0.012, 9.818], [-6.173, 1.803, 10.577], [-3.197, -0.002, 9.856], [0.083, 1.84, 10.561], [-0.067, -0.004, 9.959], [-7.849, 2.639, 9.955], [-4.741, -1.081, 10.328], [-1.581, 2.773, 10.021], [-1.679, 4.635, 10.735], [-7.82, -0.925, 10.744], [-9.493, 1.766, 10.879], [-6.254, 0.003, 9.835], [-4.145, 0.176, 12.585], [-2.097, -0.29, 12.623], [-1.495, 1.685, 12.917], [-4.836, 2.801, 12.686], [-9.651, -0.843, 12.877], [-2.16, 4.536, 14.712], [-10.623, 0.632, 14.666], [-5.148, -0.731, 14.848], [-7.755, 0.36, 14.897], [-4.422, 1.89, 15.452], [-9.901, -2.188, 15.377], [-7.074, 3.019, 15.49], [-1.534, 1.627, 15.564], [-7.94, -0.81, 17.401], [-2.421, 3.33, 17.276], [-10.563, 0.278, 17.481], [-5.072, -1.026, 17.529], [-7.204, 1.764, 18.184], [-1.66, 0.401, 18.064], [-9.831, -2.555, 18.107], [-4.342, 1.569, 18.222], [-10.757, -1.012, 20.186], [-5.33, 3.317, 19.977], [-2.272, 2.979, 19.966], [-7.948, -1.132, 20.138]]}}, {"contact_face": "(111)", "contact_strains_percent": [5.4, -1.1], "area_angstrom2": 60.0, "formula": "Al28Ga34Ge16N64Sc20", "electron_barrier_eV": 1.86, "hole_barrier_eV": 2.32, "interface_energy_J_per_m2": 0.86, "rough_electron_barrier_at_the_opposite_face_eV": 1.06, "k_mesh": [6, 2, 1], "largest_force_eV_per_angstrom": 0.237, "relaxation_settled": true, "thickest_mixed_layer_angstrom": 2.0, "contact_atoms": 36, "contact_atoms_over_3.6_angstrom_from_the_semiconductors": 16, "structure_from_the_learned_potential": {"lattice_angstrom": [[0.0, 5.448, 0.0], [-11.009, -2.724, 0.0], [-2.76, 0.557, 35.559]], "species": ["Sc", "Ge", "Ge", "Sc", "Ge", "Ge", "N", "Sc", "Sc", "Sc", "Sc", "N", "N", "N", "N", "N", "N", "N", "Ga", "Ga", "Ga", "Ga", "Ga", "Ga", "Ga", "N", "N", "N", "N", "N", "N", "N", "Al", "Al", "Al", "Al", "Al", "Al", "Al", "N", "N", "N", "N", "N", "N", "N", "Ga", "Ga", "Ga", "Ga", "Ga", "Ga", "Ga", "N", "N", "N", "N", "N", "N", "N", "Al", "Al", "Al", "Al", "Al", "Al", "Al", "N", "N", "N", "N", "N", "N", "N", "Ga", "Ga", "Ga", "Ga", "Ga", "Ga", "Ga", "N", "N", "N", "N", "N", "N", "N", "Al", "Al", "Al", "Al", "Al", "Al", "Al", "N", "N", "N", "N", "N", "N", "N", "Ga", "Ga", "Ga", "Ga", "Ga", "Ga", "Ga", "Al", "Al", "N", "N", "N", "N", "N", "N", "Al", "N", "Al", "Al", "Al", "Al", "N", "N", "Ga", "Ga", "N", "N", "Ga", "N", "N", "Ga", "Ga", "Sc", "Sc", "N", "Sc", "Ge", "Sc", "Ge", "Ga", "Ge", "Ge", "Sc", "Sc", "Sc", "Sc", "Ge", "Ge", "Ge", "Ge", "Sc", "Sc", "Sc", "Sc", "Ge", "Ge", "Ge", "Ge", "Sc", "Sc"], "cartesian_positions_angstrom": [[-8.175, 2.377, -14.887], [-8.64, -0.314, -14.714], [-3.422, 0.999, -14.533], [-2.811, 3.723, -14.573], [-5.619, 3.219, -13.464], [-9.979, -1.79, -13.246], [-1.432, 4.609, -13.422], [-10.766, 0.963, -12.653], [-1.58, 0.726, -12.087], [-7.723, -1.098, -12.078], [-4.851, 1.054, -11.95], [-3.191, 0.027, -10.696], [-6.307, 0.047, -10.647], [-0.088, 5.361, -10.675], [-9.336, 0.058, -10.619], [-1.516, 2.603, -10.668], [-4.715, 2.603, -10.496], [-7.858, 2.929, -10.453], [-4.724, -0.997, -9.939], [-9.417, 1.886, -9.947], [-1.608, 4.394, -9.909], [-10.908, -0.924, -9.931], [-6.382, 1.89, -9.8], [-3.093, 1.804, -9.802], [-7.88, -0.772, -9.6], [-4.724, -0.915, -7.963], [-1.59, 4.509, -7.964], [-9.442, 1.83, -7.947], [-10.985, -0.916, -7.957], [-6.309, 1.816, -7.872], [-3.127, 1.799, -7.888], [-7.856, -0.871, -7.752], [-0.007, 5.444, -7.358], [-4.715, 2.724, -7.323], [-3.146, -0.026, -7.334], [-1.552, 2.706, -7.325], [-7.886, 2.716, -7.277], [-9.467, 0.035, -7.283], [-6.253, 0.014, -7.262], [-9.452, 0.01, -5.417], [-6.273, 0.003, -5.403], [-7.872, 2.722, -5.412], [-3.144, -0.009, -5.454], [-4.715, 2.727, -5.446], [-0.011, 0.001, -5.467], [-1.569, 2.721, -5.449], [-11.015, -0.915, -4.752], [-7.866, -0.9, -4.751], [-9.452, 1.825, -4.745], [-4.706, -0.913, -4.743], [-6.288, 1.825, -4.744], [-1.571, 4.537, -4.76], [-3.143, 1.811, -4.763], [-11.009, -0.908, -2.798], [-7.864, -0.908, -2.798], [-9.436, 1.816, -2.798], [-4.718, -0.908, -2.798], [-6.291, 1.816, -2.798], [-1.573, 4.54, -2.798], [-3.145, 1.816, -2.798], [-9.436, 0.0, -2.226], [-6.291, 0.0, -2.226], [-7.864, 2.724, -2.226], [-3.145, 0.0, -2.226], [-4.718, 2.724, -2.226], [0.0, 0.0, -2.226], [-1.573, 2.724, -2.226], [-9.436, 0.0, -0.334], [-6.291, 0.0, -0.334], [-7.864, 2.724, -0.334], [-3.145, 0.0, -0.334], [-4.718, 2.724, -0.334], [0.0, 0.0, -0.334], [-1.573, 2.724, -0.334], [-11.009, -0.908, 0.334], [-7.864, -0.908, 0.334], [-9.436, 1.816, 0.334], [-4.718, -0.908, 0.334], [-6.291, 1.816, 0.334], [-1.573, 4.54, 0.334], [-3.145, 1.816, 0.334], [-11.009, -0.908, 2.3], [-7.864, -0.908, 2.3], [-9.436, 1.816, 2.3], [-4.718, -0.908, 2.3], [-6.291, 1.816, 2.3], [-1.573, 4.54, 2.3], [-3.145, 1.816, 2.3], [-9.436, 0.0, 2.872], [-6.291, 0.0, 2.872], [-7.864, 2.724, 2.872], [-3.145, 0.0, 2.872], [-4.718, 2.724, 2.872], [0.0, 0.0, 2.872], [-1.573, 2.724, 2.872], [-9.418, 0.006, 4.779], [-6.294, 0.002, 4.771], [-7.872, 2.728, 4.788], [-3.159, -0.011, 4.768], [-4.743, 2.728, 4.766], [0.018, -0.003, 4.76], [-1.563, 2.721, 4.879], [-10.937, -0.94, 5.399], [-7.85, -0.905, 5.442], [-9.432, 1.813, 5.446], [-4.743, -0.914, 5.421], [-6.308, 1.808, 5.428], [-1.56, 4.604, 5.38], [-3.209, 1.797, 5.363], [-6.283, 0.003, 7.998], [-1.568, 2.717, 7.4], [-4.724, -0.91, 7.391], [-3.159, 1.81, 7.373], [-9.464, 1.823, 7.418], [0.01, 1.786, 7.436], [-7.865, -0.894, 7.428], [-6.283, 1.804, 7.405], [-7.865, 2.717, 7.94], [-1.553, 4.554, 7.392], [-3.15, -0.012, 7.91], [-4.725, 2.731, 7.954], [-9.441, 0.018, 8.002], [-11.006, -2.743, 8.08], [-3.147, -0.019, 9.761], [-7.831, 2.732, 9.802], [-7.868, -0.924, 10.463], [-6.276, 1.899, 10.591], [-4.691, 2.735, 9.847], [-9.444, 0.028, 9.874], [-1.679, 4.652, 10.684], [-0.042, -0.057, 10.026], [-6.252, 0.016, 9.965], [-3.277, 1.7, 10.585], [-4.658, -0.934, 10.635], [-10.922, -0.921, 10.918], [-9.297, 1.826, 10.891], [-1.729, 2.788, 11.036], [-6.379, 0.059, 12.825], [-3.397, 0.145, 12.81], [-2.554, 2.835, 13.03], [-8.846, -1.28, 12.809], [-6.382, 2.769, 13.035], [-9.794, -2.882, 14.594], [-4.534, -1.388, 14.677], [-4.715, 1.335, 15.113], [-10.188, -0.105, 14.871], [-1.572, -0.057, 15.355], [-7.16, -1.436, 15.475], [-7.534, 1.287, 15.405], [-1.87, 2.664, 15.617], [-8.937, 0.01, 17.352], [-3.453, 1.305, 17.474], [-3.919, -1.401, 17.463], [-9.459, -2.725, 17.402], [-0.673, 2.722, 18.044], [-6.222, 1.432, 18.181], [-6.699, -1.261, 18.215], [-1.212, 0.019, 18.175], [-8.152, 2.848, 19.835], [-2.485, 4.003, 19.856], [-3.346, 1.164, 20.272], [-8.682, 0.178, 20.127]]}, "structure_relaxed_in_r2scan": {"lattice_angstrom": [[0.0, 5.448, 0.0], [-11.009, -2.724, 0.0], [-2.721, 0.777, 35.524]], "species": ["Sc", "Ge", "Ge", "Sc", "Ge", "Ge", "N", "Sc", "Sc", "Sc", "Sc", "N", "N", "N", "N", "N", "N", "N", "Ga", "Ga", "Ga", "Ga", "Ga", "Ga", "Ga", "N", "N", "N", "N", "N", "N", "N", "Al", "Al", "Al", "Al", "Al", "Al", "Al", "N", "N", "N", "N", "N", "N", "N", "Ga", "Ga", "Ga", "Ga", "Ga", "Ga", "Ga", "N", "N", "N", "N", "N", "N", "N", "Al", "Al", "Al", "Al", "Al", "Al", "Al", "N", "N", "N", "N", "N", "N", "N", "Ga", "Ga", "Ga", "Ga", "Ga", "Ga", "Ga", "N", "N", "N", "N", "N", "N", "N", "Al", "Al", "Al", "Al", "Al", "Al", "Al", "N", "N", "N", "N", "N", "N", "N", "Ga", "Ga", "Ga", "Ga", "Ga", "Ga", "Ga", "Al", "Al", "N", "N", "N", "N", "N", "N", "Al", "N", "Al", "Al", "Al", "Al", "N", "N", "Ga", "Ga", "N", "N", "Ga", "N", "N", "Ga", "Ga", "Sc", "Sc", "N", "Sc", "Ge", "Sc", "Ge", "Ga", "Ge", "Ge", "Sc", "Sc", "Sc", "Sc", "Ge", "Ge", "Ge", "Ge", "Sc", "Sc", "Sc", "Sc", "Ge", "Ge", "Ge", "Ge", "Sc", "Sc"], "cartesian_positions_angstrom": [[-8.114, 2.362, -14.915], [-8.558, -0.319, -14.694], [-3.323, 1.003, -14.539], [-2.708, 3.753, -14.565], [-5.528, 3.351, -13.437], [-9.92, -1.794, -13.24], [-1.39, 4.489, -13.261], [-10.659, 0.967, -12.619], [-1.577, 0.693, -12.129], [-7.644, -1.147, -12.104], [-4.875, 1.071, -12.037], [-3.18, 0.028, -10.677], [-6.311, 0.045, -10.619], [-0.078, 5.378, -10.626], [-9.36, 0.068, -10.577], [-1.52, 2.595, -10.604], [-4.714, 2.599, -10.474], [-7.855, 2.916, -10.425], [-4.721, -0.99, -9.964], [-9.416, 1.892, -9.926], [-1.608, 4.398, -9.923], [-10.919, -0.929, -9.916], [-6.37, 1.878, -9.803], [-3.1, 1.796, -9.807], [-7.884, -0.768, -9.623], [-4.723, -0.913, -7.955], [-1.589, 4.513, -7.945], [-9.443, 1.832, -7.913], [-10.983, -0.915, -7.922], [-6.307, 1.816, -7.854], [-3.131, 1.796, -7.868], [-7.856, -0.869, -7.757], [-0.01, 5.444, -7.353], [-4.714, 2.724, -7.334], [-3.147, -0.026, -7.338], [-1.556, 2.706, -7.331], [-7.882, 2.721, -7.286], [-9.462, 0.034, -7.284], [-6.254, 0.013, -7.274], [-9.447, 0.01, -5.403], [-6.273, 0.002, -5.398], [-7.87, 2.724, -5.404], [-3.145, -0.01, -5.441], [-4.715, 2.726, -5.436], [-0.01, -0.001, -5.447], [-1.568, 2.721, -5.436], [-11.015, -0.914, -4.757], [-7.864, -0.9, -4.756], [-9.449, 1.825, -4.75], [-4.707, -0.914, -4.749], [-6.286, 1.823, -4.752], [-1.573, 4.535, -4.763], [-3.143, 1.81, -4.77], [-11.009, -0.908, -2.798], [-7.864, -0.908, -2.798], [-9.436, 1.816, -2.798], [-4.718, -0.908, -2.798], [-6.291, 1.816, -2.798], [-1.573, 4.54, -2.798], [-3.145, 1.816, -2.798], [-9.436, 0.0, -2.226], [-6.291, 0.0, -2.226], [-7.864, 2.724, -2.226], [-3.145, 0.0, -2.226], [-4.718, 2.724, -2.226], [0.0, 0.0, -2.226], [-1.573, 2.724, -2.226], [-9.436, 0.0, -0.334], [-6.291, 0.0, -0.334], [-7.864, 2.724, -0.334], [-3.145, 0.0, -0.334], [-4.718, 2.724, -0.334], [0.0, 0.0, -0.334], [-1.573, 2.724, -0.334], [-11.009, -0.908, 0.334], [-7.864, -0.908, 0.334], [-9.436, 1.816, 0.334], [-4.718, -0.908, 0.334], [-6.291, 1.816, 0.334], [-1.573, 4.54, 0.334], [-3.145, 1.816, 0.334], [-11.009, -0.908, 2.3], [-7.864, -0.908, 2.3], [-9.436, 1.816, 2.3], [-4.718, -0.908, 2.3], [-6.291, 1.816, 2.3], [-1.573, 4.54, 2.3], [-3.145, 1.816, 2.3], [-9.436, 0.0, 2.872], [-6.291, 0.0, 2.872], [-7.864, 2.724, 2.872], [-3.145, 0.0, 2.872], [-4.718, 2.724, 2.872], [0.0, 0.0, 2.872], [-1.573, 2.724, 2.872], [-9.44, -0.003, 4.764], [-6.296, -0.006, 4.753], [-7.863, 2.726, 4.765], [-3.145, -0.005, 4.765], [-4.716, 2.718, 4.76], [-0.004, 0.007, 4.762], [-1.566, 2.728, 4.761], [-11.012, -0.907, 5.449], [-7.866, -0.903, 5.435], [-9.444, 1.817, 5.42], [-4.726, -0.911, 5.418], [-6.29, 1.804, 5.418], [-1.566, 4.54, 5.439], [-3.133, 1.816, 5.423], [-6.285, -0.012, 7.997], [-1.579, 2.739, 8.009], [-4.735, -0.922, 7.372], [-3.127, 1.813, 7.377], [-9.442, 1.823, 7.365], [-0.008, 1.822, 7.417], [-7.865, -0.898, 7.401], [-6.289, 1.789, 7.372], [-7.863, 2.713, 7.918], [-1.566, 4.547, 7.402], [-3.163, -0.01, 7.932], [-4.712, 2.704, 7.922], [-9.448, 0.023, 7.983], [-10.992, -2.722, 8.003], [-3.209, -0.031, 9.802], [-7.825, 2.71, 9.773], [-7.904, -0.959, 10.459], [-6.27, 1.866, 10.535], [-4.695, 2.667, 9.787], [-9.428, 0.046, 9.856], [-1.603, 4.625, 10.534], [0.042, -0.017, 9.899], [-6.276, -0.031, 9.955], [-3.168, 1.738, 10.546], [-4.688, -1.03, 10.614], [-11.02, -0.907, 10.796], [-9.319, 1.842, 10.845], [-1.626, 2.776, 9.904], [-6.279, 0.254, 12.808], [-1.934, 0.579, 12.748], [-2.529, 3.26, 13.053], [-8.749, -1.056, 12.808], [-5.492, 2.962, 12.822], [-9.585, -2.785, 14.445], [-4.439, -1.075, 14.771], [-4.562, 1.602, 15.071], [-10.146, 0.036, 14.817], [-1.457, 0.149, 15.409], [-7.041, -1.292, 15.441], [-7.409, 1.449, 15.431], [-1.864, 2.865, 15.609], [-8.848, 0.214, 17.258], [-3.381, 1.527, 17.473], [-3.844, -1.181, 17.491], [-9.384, -2.523, 17.375], [-0.578, 2.944, 18.014], [-6.151, 1.626, 18.13], [-6.613, -1.072, 18.205], [-1.12, 0.229, 18.176], [-8.075, 3.053, 19.86], [-2.382, 4.253, 19.889], [-3.203, 1.461, 20.189], [-8.6, 0.385, 20.026]]}}], "notes_on_the_results": {"notes": ["in 3 of its 4 cells the two crystals have mixed, so the interface isn't abrupt: the barrier there is that of the mixed layer found, and not of the contact's own crystal and face, and the interface energy includes the heat of that reaction, as far as this thin cell and short search let it go", "the search could add or remove atoms at the chemical potentials given, as if from a reservoir, and the interface energy includes what that gained; had the two crystals been their only source, with pure elements left over or the alloy's proportions shifted, the same cells would give 1.55 J/m², or less if those elements reacted in turn"]}, "run_times": ["structure search with the learned potential PET-MAD, 6 runs (111 to 169 atoms): 515 to 1,124 s each on 16 vCPUs (AMD EPYC).", "r²SCAN relaxation in our DFT code, 4 runs (123 to 162 atoms): 230 to 649 s each on 16 vCPUs (AMD EPYC).", "r²SCAN single point in our DFT code (123 atoms): 427 s on 16 vCPUs (AMD EPYC).", "r²SCAN single point in our DFT code, 3 runs (159 to 162 atoms): 119 to 201 s each on 16 vCPUs (AMD EPYC)."]}